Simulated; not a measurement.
{"formula": "GdTi2O5", "space_group": "Pbam", "property": "band gap and magnetic moments under pressure", "method": {"name": "r²SCAN+U (U = 1.4 eV on Ti), from cells of slightly less and more volume with the shape and atoms relaxed, at 0 K", "program": "dft", "known_error": "In our tests of r²SCAN on nine mostly stiff crystals without moments, the gap's dE/d ln V was on average 1.0 eV from the measured one and its dE/dP 7 meV per GPa, though a soft crystal's error per GPa can be many times that, and those tests say nothing of a magnet's slopes."}, "notes": ["The remaining notes are on the crystal's structure and ground state.", "In our tests on oxides, the gap in r²SCAN with a U missed measured ones by 0.5 eV on average, and was about as often too wide as too narrow.", "r²SCAN+U can choose the wrong magnetic order, or give one to a crystal that really has none."], "caution": "The crystal's structure or ground state is in some doubt; see the notes after the results.", "values": {"gap_slope_with_pressure_meV_per_GPa": -14.6, "gap_slope_with_log_volume_eV": 2.24, "least_direct_gap_slope_with_log_volume_eV": 1.93, "log_moment_slope_with_log_volume": 0.08, "hydrostatic_bulk_modulus_GPa": 154}, "structure": {"cell": {"a": 7.611, "b": 8.592, "c": 5.857}, "sites": [["Gd", "4g", 0.1439, 0.331, 0], ["Ti", "4e", 0, 0, 0.2474], ["Ti", "4h", 0.1161, 0.6456, 0.5], ["O", "4f", 0, 0.5, 0.2822], ["O", "4g", 0.1732, 0.0593, 0], ["O", "4h", 0.1633, 0.087, 0.5], ["O", "8i", 0.1088, 0.7905, 0.2501]], "relaxed_in": "r²SCAN+U (U = 1.4 eV on Ti)", "starting_structure": "a guess, made by putting other elements into another crystal's structure, and relaxing or resizing it with learned potentials"}, "ground_state": {"method": "r²SCAN+U", "program": "dft", "energy_above_hull_meV_per_atom": 0, "band_gap_eV": 0.81, "magnetic_order": "antiferromagnetic", "kind_of_order_is_decided_in_this_method": false}, "notes_on_the_results": {"notes": ["With 2% less and more volume (steps of 0.02 in ln V), and the shape and atoms relaxed, in the same magnetic order, the pressure changes by +3.20 and −2.96 GPa, which is a bulk modulus of 154 GPa. Each 1% of volume changes a by 0.57%, b by 0.18% and c by 0.25%.", "The r²SCAN+U gap changes by −44 meV when squeezed and by +46 meV when stretched, so dE/d ln V is 2.24 eV and dE/dP is −14.6 meV per GPa.", "The least direct gap changes by −37 meV when squeezed and by +40 meV when stretched, so its dE/d ln V is 1.93 eV and its dE/dP is −12.5 meV per GPa.", "The integral of the spin density's size, which is 1.00 μB per atom, changes by −0.18% when squeezed and by +0.16% when stretched, so d ln m/d ln V is 0.08.", "The remaining notes are on the crystal's structure and ground state.", "The magnetic order is undecided, since the lowest states are too close to rank with confidence."]}, "run_times": {"this_property": ["r²SCAN+U relaxation in a fixed cell, 9 runs (32 atoms, 112 k-points, spin-polarised): from 2.6 min (2 steps) to 6.6 min (4 steps) on 16 vCPUs (AMD EPYC), summing to 43 min.", "r²SCAN+U single point with band energies, 3 runs (32 atoms, 112 k-points, bands at 36 k-points, spin-polarised): 1.7 to 2.0 min each on 16 vCPUs (AMD EPYC), summing to 5.4 min.", "Together these used 13 vCPU-hours."]}}